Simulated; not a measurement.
{"formula": "Tl4CdI6", "space_group": "P4/mnc", "property": "relaxed structure and ground state", "method": {"name": "PBE", "program": "VASP 6.6.1", "in_general": "The crystal is relaxed with density functional theory in VASP, a plane-wave PAW code, using PBE, a GGA functional, with spin. DFT starts from a learned potential's guess (PET-MAD or PET-OMat) where that lies near the starting structure, and from the starting structure too where the guess goes far. A few collinear magnetic orders are tried wherever a moment survives, and the relaxation keeps the starting symmetry unless such an order lowers it. All this is at 0 K, for perfectly ordered crystals, without zero-point energy, spin–orbit coupling, a Hubbard U or long-range dispersion forces. VASP gives the energies, forces and stresses, and our own optimiser moves the atoms and the cell, with the stress corrected for the finite cutoff.", "caveats": ["Spin–orbit coupling, which is left out, may narrow this gap. In our tests on 202 insulators with thallium, pooled over methods from PBE and r²SCAN to hybrids and G₀W₀, it took 0.15 eV off the gap in the median, and up to 1.0."]}, "structure": {"cell": {"a": 9.486, "c": 9.932}, "sites": [["Tl", "8g", 0.1599, 0.6599, 0.25], ["Cd", "2a", 0, 0, 0], ["I", "4e", 0, 0, 0.2911], ["I", "8h", 0.128, 0.307, 0]], "relaxed_in": "PBE", "starting_structure": "a measured one from the Crystallography Open Database", "before_relaxation": {"space_group": "P4/mnc", "cell": {"a": 9.229, "c": 9.605}, "sites": [["Tl", "8g", 0.1466, 0.6466, 0.25], ["Cd", "2a", 0, 0, 0], ["I", "4e", 0, 0, 0.289], ["I", "8h", 0.1411, 0.3157, 0]]}}, "values": {"volume_Å3_per_atom": 40.63, "density_g_per_cm3": 6.28, "formation_energy_eV_per_atom": -0.642, "band_gap_eV": 2.2, "least_direct_gap_eV": 2.2, "magnetic_order": "none"}, "measured": ["Measured at an unlisted temperature: a = 9.229 Å and c = 9.605 Å (Wang et al., Crystal Growth & Design, 2014; COD 4510234). The relaxed volume is 9.2% larger. In the measured cell, the relaxed fractional coordinates put every atom within 0.18 Å of its measured place."], "notes_on_the_results": {"notes": ["Relaxed Tl₄CdI₆: space group P4/mnc, 22 atoms in the primitive cell, 40.63 Å³ per atom, 6.28 g/cm³", "Neighbours: Tl has 8 I (6 at 3.49 to 3.70 and 2 at 4.18 Å). Cd has 6 I (2 at 2.89 and 4 at 3.16 Å) [CdI₆ octahedron]. I1 has 1 Cd at 2.89 Å and 4 Tl at 3.59 Å. I2 has 1 Cd at 3.16 Å and 6 Tl (2 at 3.49, 2 at 3.70 and 2 at 4.18 Å).", "Formation energy: −0.642 eV per atom, from hcp Tl (space group P6_3/mmc), hcp Cd (space group P6_3/mmc) and solid I₂ (space group Cmce).", "Magnetism: no moments survive from a start with parallel spins.", "Band gap (PBE): 2.20 eV, direct, at Γ. Spin–orbit coupling, which is left out, may narrow this gap. In our tests on 202 insulators with thallium, pooled over methods from PBE and r²SCAN to hybrids and G₀W₀, it took 0.15 eV off the gap in the median, and up to 1.0."]}, "run_times": {"this_calculation": ["VASP, PBE single point (22 atoms, 8 k-points, spin-polarised, light settings): 1.7 min on 32 vCPUs (AMD EPYC).", "The learned potential PET-OMat, finite-difference Hessian to precondition DFT's relaxation, 2 runs (22 atoms): 9 to 10 s each on 4 vCPUs (Intel Xeon).", "VASP, PBE relaxation, 2 runs (22 atoms): 4.8 min (8 k-points, 5 steps) and 5.2 min (36 k-points, 3 steps) on 32 vCPUs (AMD EPYC).", "VASP, PBE single point with band energies (22 atoms, 3×3×3 k-mesh, bands at 33 k-points): 4.3 min on 32 vCPUs (AMD EPYC).", "Together these used 8.6 vCPU-hours."]}}